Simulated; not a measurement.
{"formula": "Cs3ReO5", "space_group": "Cmcm", "property": "Seebeck coefficient against doping and temperature", "of": {"carriers": "electrons"}, "method": {"name": "Boltzmann equation at a constant relaxation time, on r²SCAN's bands with spin–orbit coupling", "program": "The DFT code and BoltzTraP2 26.3.1", "known_error": "In our only tests with gaps over 1 eV in r²SCAN, on three oxides and TiCoSb, whose gaps reach 2.2 eV, it fell short of all 14 measured coefficients, typically by a third. Our checks add no k-points between the lines that a note describes, so a value can occasionally be off by several times what they show, above all where many bands cross near an edge, as in a supercell."}, "notes": ["Each mass is that of one parabolic band with as many electrons and the same conductivity or Seebeck coefficient.", "The values without an axis are for grains of all orientations side by side.", "While one sign of carrier conducts, the coefficient depends on how the relaxation time changes with energy, and not on its length. The second set of values has scattering in proportion to the density of states, which in doped crystals missed measurements by more, nearly always falling short, and sometimes had the wrong sign.", "The highest power factor is sought among the dopings of 10¹⁷ to 10²¹ per cm³ that give the coefficient the carriers' own sign, and leave the Fermi level within 0.5 eV of the gap.", "Doping only moves the Fermi level in the static crystal's bands, which is crude at 10²¹ per cm³. Phonon drag and polarons are left out, and whether the crystal can be so doped or so heated isn't calculated.", "The remaining notes are on the crystal's structure and ground state.", "The gap in r²SCAN is typically 20 to 30% too narrow, by our tests."], "structure": {"cell": {"a": 9.739, "b": 8.764, "c": 9.137}, "sites": [["Cs", "4c", 0, 0.1986, 0.25], ["Cs", "8e", 0.2684, 0, 0], ["Re", "4c", 0, 0.7442, 0.25], ["O", "4c", 0, 0.5395, 0.25], ["O", "8f", 0, 0.1587, 0.5772], ["O", "8g", 0.1901, 0.7498, 0.25]], "relaxed_in": "r²SCAN", "starting_structure": "a calculated one from the Materials Cloud three-dimensional crystals database, as copied in the data set Massive Atomic Diversity"}, "values": {"net_doping_per_cm3": [1e+18, 1e+19, 1e+20, 1e+21], "seebeck_coefficient_microvolt_per_K": {"300 K": [-634, -436, -246, -83], "600 K": [-718, -520, -322, -129], "900 K": [-753, -554, -356, -157]}, "seebeck_coefficient_with_scattering_by_density_of_states_microvolt_per_K": {"300 K": [-550, -352, -163, -18], "600 K": [-653, -455, -258, -72], "900 K": [-704, -506, -308, -112]}, "seebeck_coefficient_by_axis_microvolt_per_K": {"a": {"300 K": [-607, -409, -216, -32], "600 K": [-679, -480, -282, -82], "900 K": [-716, -517, -318, -116]}, "b": {"300 K": [-637, -440, -250, -81], "600 K": [-717, -519, -321, -127], "900 K": [-753, -554, -356, -157]}, "c": {"300 K": [-648, -451, -262, -103], "600 K": [-734, -536, -339, -145], "900 K": [-765, -566, -368, -168]}}, "conductivity_over_relaxation_time_1e18_per_ohm_m_s": {"300 K": [0.0088, 0.087, 0.83, 5.7], "600 K": [0.0048, 0.047, 0.46, 3.5], "900 K": [0.003, 0.03, 0.29, 2.4]}, "conductivity_over_relaxation_time_by_axis_1e18_per_ohm_m_s": {"a": {"300 K": [0.0066, 0.065, 0.6, 3.0], "600 K": [0.0027, 0.027, 0.26, 1.6], "900 K": [0.0014, 0.014, 0.14, 0.99]}, "b": {"300 K": [0.0092, 0.091, 0.87, 6.2], "600 K": [0.005, 0.05, 0.49, 3.7], "900 K": [0.0031, 0.031, 0.31, 2.5]}, "c": {"300 K": [0.011, 0.1, 1.0, 7.9], "600 K": [0.0065, 0.065, 0.64, 5.3], "900 K": [0.0044, 0.044, 0.43, 3.7]}}, "fermi_level_above_the_conduction_band_bottom_eV": {"300 K": [-0.12, -0.06, 0.0, 0.09], "600 K": [-0.33, -0.21, -0.09, 0.05], "900 K": [-0.55, -0.37, -0.19, 0.0]}, "conductivity_mass_in_electron_masses": {"300 K": [3.2, 3.2, 3.4, 5.0], "600 K": [5.9, 5.9, 6.1, 7.9], "900 K": [9.4, 9.5, 9.7, 12]}, "seebeck_mass_in_electron_masses": {"300 K": [3.0, 3.0, 3.1, 2.9], "600 K": [2.8, 2.8, 2.8, 2.5], "900 K": [2.5, 2.5, 2.5, 2.2]}, "highest_power_factor_over_relaxation_time_1e10_W_per_m_K2_s": {"300 K": 6.1, "600 K": 7.1, "900 K": 6.4}, "doping_at_that_power_factor_per_cm3": {"300 K": 3e+20, "600 K": 5e+20, "900 K": 6e+20}, "seebeck_coefficient_at_that_power_factor_microvolt_per_K": {"300 K": -164, "600 K": -193, "900 K": -200}, "gap_of_these_bands_eV": 3.03}, "ground_state": {"method": "r²SCAN", "program": "dft", "energy_above_hull_meV_per_atom": 0, "magnetic_order": "none"}, "notes_on_the_results": {"notes": ["The bands have a gap of 3.03 eV, against a gap of 3.08 eV without spin–orbit coupling.", "Within 0.3 eV of their bottom, the conduction bands have minima at Γ (one valley), at the zone-boundary point k = (1, 0, 0) (one valley, 0.04 eV higher) and at the zone-boundary point k = (0, 0, 0.5) (one valley, 0.19 eV higher). Here k is in the reciprocal axes of the conventional cell. Valleys with a barrier of under 15 meV between them count as one. Where two bands cross, the interpolation can make the crossing look like a valley.", "The sums count the calculated bands' states within 1.2 eV of the band edges, with BoltzTraP2's limit on the Fermi function's argument (fd._FD_XMAX) set to 60. For the second set, our script finds the mean squared velocity at each energy in bins of 0.005 meV, on up to eight randomly shifted k-meshes.", "BoltzTraP2 interpolated the bands from 133 k-points that symmetry leaves distinct, and misses further points near the edges by about 1 meV. The crystal's lattice planes lie up to 9.1 Å apart, so each k-point near a band edge was put on a line of 12 across the zone, at right angles to those planes. As a check, the sums were repeated with lines of half as many, and with a Fourier series that is smoother from one line to the next, each time with other random shifts. That changes the given tables of Seebeck coefficients and conductivities by 3% or less, with a coefficient's size taken as at least 86 μV/K and at most 500."]}, "run_times": {"this_property": ["r²SCAN+SOC single point with band energies, 2 runs (18 atoms, 32 k-points): 27 s (bands at 26 k-points) and 32 s (bands at 40 k-points) on 16 vCPUs (AMD EPYC).", "r²SCAN+SOC single point with band energies (18 atoms, 32 k-points, bands at 105 k-points): 3.1 min on 16 vCPUs (Intel Xeon).", "BoltzTraP2, band interpolation and Boltzmann transport, 3 runs (18 atoms, 14 bands): from 10 s (74 irreducible k-points) to 11 s (133 irreducible k-points) on 4 vCPUs (AMD EPYC), summing to 31 s.", "BoltzTraP2, band interpolation and search for valleys (18 atoms, 14 bands, 34 irreducible k-points): 2 s on 4 vCPUs (AMD EPYC).", "Together these used 68 vCPU-minutes."]}}